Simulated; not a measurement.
{"formula": "Li2C2O2N8·4H2O", "space_group": "P-1", "property": "lattice thermal conductivity", "of": {"temperature_K": 300}, "method": {"name": "the phonons' Boltzmann equation with three-phonon, four-phonon and isotope scattering, and wave-like tunnelling between branches, on forces from r²SCAN+rVV10", "program": "The DFT code, phono3py 4.13 and FourPhonon 1.3, with our own scripts for the force constants", "known_error": "In our tests near 300 K, some in PBEsol, crystals that were too anharmonic for this method or had imaginary modes came out at 0.3 to 4 times the measured value."}, "notes": ["The crystal is taken as perfectly ordered, and any mixing of its elements on one kind of site, as in a solid solution, would usually lower the conductivity, and greatly if their masses differ widely.", "An element's sites are numbered in the order in which the structure lists them.", "Wavevectors q are in the reciprocal axes of the conventional cell.", "The remaining notes are on the crystal's structure and ground state.", "The gap in r²SCAN+rVV10 is typically 20 to 30% too narrow, by our tests."], "caution": "Some of these results are doubtful; see the notes after them.", "values": {"conductivity_W_per_m_K": null}, "structure": {"cell": {"a": 5.161, "b": 6.332, "c": 8.255, "alpha": 106.91, "beta": 99.26, "gamma": 112.18}, "sites": [["Li", "2i", 0.1594, 0.3595, 0.4065], ["C", "2i", 0.0713, 0.924, 0.0037], ["O", "2i", 0.1892, 0.7273, 0.4972], ["O", "2i", 0.2227, 0.0335, 0.3181], ["O", "2i", 0.4361, 0.4491, 0.6596], ["N", "2i", 0.1057, 0.7719, 0.8684], ["N", "2i", 0.2036, 0.9164, 0.1554], ["N", "2i", 0.261, 0.6769, 0.9403], ["N", "2i", 0.3237, 0.762, 0.1136], ["H", "2i", 0.1728, 0.8263, 0.4278], ["H", "2i", 0.377, 0.527, 0.7583], ["H", "2i", 0.3956, 0.8159, 0.571], ["H", "2i", 0.4996, 0.6557, 0.297]], "relaxed_in": "r²SCAN+rVV10", "starting_structure": "a calculated one from the Materials Cloud three-dimensional crystals database, as copied in the data set Massive Atomic Diversity"}, "ground_state": {"method": "r²SCAN+rVV10", "program": "dft", "energy_above_hull_meV_per_atom": 313, "magnetic_order": "none"}, "notes_on_the_results": {"notes": ["The conductivity isn't settled, since the calculation gives its phonons a mean width of 13.6% of their frequencies, which is too wide for the method, whose limit is 8%. That width may be the method's error, since the crystal has stiff bonds, with phonons up to 3642 cm⁻¹, and where such bonds swing, as in a molecular ion, this method can overstate four-phonon scattering. Without four-phonon scattering, whose calculated rates are unsure once they are so high, the mean width would be 4.9%. The fitted force constants give no imaginary phonon.", "Much of the heat would pass by tunnelling between modes, which this method overestimates in a crystal of weakly bound layers, chains or molecules. The solution itself came to 1.78 W/(m K), as a mean over directions. That and the figures below may be far off, and count as no values. In our tests, crystals that were too anharmonic mostly came out at 0.4 to 0.9 times their measured conductivities, but CuI at 4 times. The force constants were fitted to the forces in 142 randomly displaced supercells, with Born charges found by perturbation theory with r²SCAN.", "By direction, the solution came to 1.67 W/(m K) along a, 1.78 along b and 2.03 along c, and its principal values are 1.24, 1.94 and 2.15. The lowest lies 32° from the normal to b and c. The lowest isn't settled, since much of it is tunnelling between modes, which this method overestimates across weakly bound layers or chains.", "The heat capacity is 2.34 MJ/(m³ K). In displacements as large as classical thermal motion's, the cubic forces are 13% of the harmonic ones. The strongest bonds set that figure, which says little of a loosely held atom. Over all the modes, most of which carry little heat, the phonons' widths are on average 13.6% of their frequencies, and would be 4.9% without four-phonon scattering. Four-phonon collisions make 29% of the scattering of those that carry the heat.", "Half of the heat is carried by phonons below 52 cm⁻¹, and nine tenths below 131, in a spectrum that reaches 3642 and whose widest gap runs from 1718 to 3402. Half is carried by free paths of over 8.6 nm, in modes that hold 0.82% of the heat capacity. Half is carried by phonons that are faster than 2.8 km/s, and half by those that live longer than 2.9 ps. These medians follow whichever modes still carry the heat, so more scattering can raise them.", "By frequency, 26% of the heat is carried below 40 cm⁻¹, and from there, in steps of 20 cm⁻¹, the shares are 40, 13, 7, 3, 2, 1, 1 and 1%, with 5% above 200. By branch, counted from the lowest at each wavevector, the first 6 carry 26, 33, 23, 3, 2 and 2%, and the other 72 together 11%.", "These are the 8 modes with the largest shares of the heat on this mesh of 245 wavevectors, each with its number of equivalent wavevectors, its frequency, speed and lifetime, and their joint share: branch 3 at q = (0, 1/7, 2/35), ×2, 49 cm⁻¹, 6.1 km/s, 3.8 ps, 3.7%; branch 3 at q = (0, 0, 1/5), ×2, 55 cm⁻¹, 5.9 km/s, 3.8 ps, 3.5%; branch 3 at q = (1/7, 0, −1/7), ×2, 48 cm⁻¹, 5.5 km/s, 3.8 ps, 3.3%; branch 2 at q = (0, 0, 1/5), ×2, 34 cm⁻¹, 4.1 km/s, 6.0 ps, 2.6%; branch 3 at q = (0, 1/7, −1/7), ×2, 48 cm⁻¹, 5.5 km/s, 3.6 ps, 2.6%; branch 2 at q = (0, 1/7, 2/35), ×2, 29 cm⁻¹, 3.5 km/s, 7.2 ps, 2.3%; branch 2 at q = (1/7, −1/7, 0), ×2, 40 cm⁻¹, 3.9 km/s, 4.5 ps, 2.0%; branch 1 at q = (1/7, 0, 2/35), ×2, 30 cm⁻¹, 3.1 km/s, 6.5 ps, 1.8%. The modes nearest Γ also stand for the longer waves that the mesh misses, so their shares, and those of the lowest frequencies, depend on the mesh. The four-phonon rates are sampled at random, so the lifetime and share of a mode that is scattered mostly that way can be far off.", "It would be 29% higher without four-phonon scattering, the same with one isotope of each element, and the same by relaxation times. Tunnelling between modes gives 45% of it, or 0.80 W/(m K), which is left out of the shares of the heat above. Our own correction for the longest sound waves, which phono3py's mesh samples poorly, gives 10% of the conductivity. In grains of 100 nm, whose walls scatter every phonon, it is 1.66 W/(m K), or 93% as much. That includes 0.80 W/(m K) of tunnelling, which was calculated again with the walls' scattering added to the modes' widths. Of the heat in those grains, tunnelling aside, half is carried below 53 cm⁻¹ and nine tenths below 145, and the lowest three branches carry 81%. Tunnelling isn't calculated again for the mean values without four-phonon scattering and with one isotope of each element, but is held at 0.80 W/(m K).", "By the fitted force constants, the lowest optical mode at Γ is 82 cm⁻¹, with 59% of its kinetic energy on N (20% on N4 and 19% on N3) and 36% on O (25% on O2); and the lowest mode of the waves that double the cell, at q = (0, 0, 1/2), is 26 cm⁻¹, with 68% of its kinetic energy on O (25% on O2 and 25% on O1), 16% on N and 11% on Li. Under 40 cm⁻¹ the fit can be off by tens of cm⁻¹, and can hide a weak instability. A mode can be low because its atoms are heavy, so these shares needn't show which atom is held most loosely.", "At 300 K its phonons are strongly damped. Heat then also shifts their frequencies, which is left out, and can change the value by a third or more. The widths and the four-phonon share may be too high, and the conductivity too low, since the crystal has stiff bonds, with phonons up to 3642 cm⁻¹, and where such bonds swing, as in a molecular ion, this method can overstate four-phonon scattering. Hydrogen's zero-point motion is large, and its effect on the force constants is left out. In our test, r²SCAN gave LiH 1.5 times its measured conductivity, and NaH 3 times a pressed pellet's.", "In its harmonic spectrum, by frozen waves, a mode at Γ or on the zone's boundary is too soft, beside the calculation's noise, to be sure of its frequency or that it's real."]}, "run_times": {"this_property": ["Drawing of randomly displaced supercells: 6 s on 4 vCPUs (AMD EPYC).", "r²SCAN+rVV10 single point, 146 runs: from 4 s (104 atoms, 4 k-points) to 24 s (130 atoms, 4 k-points) on 16 vCPUs, summing to 25 min.", "r²SCAN DFPT permittivity and Born charges with their ground state (26 atoms, 60 k-points, further k-points of its own for the field's response): 21 s on 16 vCPUs (Intel Xeon).", "phono3py and FourPhonon, phonon Boltzmann transport with three-phonon scattering and randomly sampled four-phonon processes, after a fit of force constants to given forces (26 atoms, 245 three-phonon q-points): 28 min on 16 vCPUs (AMD EPYC).", "Together these used 14 vCPU-hours."]}}